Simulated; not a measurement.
{"material": "amorphous Hf₉₅Zr₅ oxide", "nominal_atomic_percent": {"Hf": 31.67, "O": 66.67, "Zr": 1.67}, "how_its_cells_were_made": "The learned potential PET-MAD-S 1.6 cooled 6 melts of about 99 atoms (starting temperature 4200 to 4500 K) at 93 to 290 K/ps, with its pressure corrected to DFT's, to 45% of their starting temperature, and then to 300 K in a few ps. VASP, in r²SCAN+rVV10 without spin, then relaxed each glass's atoms and volume at 0 K. Springs kept the hot anions from pairing. So fast a quench leaves more disorder than a real glass has, and the composition may really crystallise or unmix.", "cell": "Number 6 of 6. One cell's values scatter about the glass's.", "atoms_in_the_cell": {"Hf": 31, "O": 66, "Zr": 2}, "structure": {"method": "A learned potential's quench, last relaxed in r²SCAN+rVV10 by our DFT code.", "cubic_cell_side_angstrom": 10.595, "positions_angstrom": {"Hf": [[5.88, 10.04, 3.4], [2.66, 6.73, 4.61], [10.58, 4.83, 8.39], [8.0, 6.77, 3.11], [8.93, 1.5, 8.67], [1.05, 3.05, 4.78], [1.66, 4.75, 1.94], [1.06, 1.92, 0.23], [6.27, 9.76, 7.43], [4.18, 1.33, 5.66], [9.35, 9.97, 1.42], [4.35, 4.16, 0.14], [8.52, 7.39, 7.17], [8.34, 1.22, 5.48], [1.3, 1.47, 7.52], [0.35, 9.04, 8.61], [7.73, 4.57, 0.5], [3.2, 4.56, 7.57], [9.37, 2.86, 2.61], [9.64, 6.91, 0.29], [5.47, 6.71, 6.03], [2.44, 9.49, 2.16], [2.68, 6.94, 10.21], [4.33, 1.39, 8.83], [3.08, 8.67, 6.92], [8.57, 4.51, 5.47], [4.82, 7.19, 2.21], [6.69, 1.09, 0.51], [6.05, 6.96, 9.36], [5.76, 4.21, 3.76], [6.37, 3.76, 7.96]], "O": [[6.41, 5.59, 2.19], [8.09, 3.22, 6.95], [0.51, 9.5, 2.92], [1.66, 5.18, 3.95], [4.96, 7.98, 7.78], [7.71, 2.77, 1.48], [8.72, 10.16, 4.51], [9.55, 5.59, 6.81], [2.52, 3.36, 0.57], [9.14, 7.99, 2.07], [2.06, 7.91, 8.51], [2.37, 0.78, 1.4], [8.45, 0.42, 10.34], [5.67, 1.96, 7.25], [1.64, 10.09, 7.32], [4.58, 5.9, 4.11], [10.1, 8.87, 10.51], [7.92, 0.35, 7.35], [1.79, 5.24, 8.99], [4.44, 3.46, 8.85], [2.39, 1.35, 9.33], [5.84, 0.07, 9.37], [1.56, 8.21, 5.4], [6.93, 5.92, 7.64], [7.43, 10.21, 1.9], [8.96, 5.33, 1.97], [2.09, 2.93, 3.1], [10.19, 1.21, 1.55], [1.24, 3.92, 6.72], [5.08, 4.63, 6.53], [0.16, 3.57, 1.31], [6.16, 0.3, 5.29], [0.07, 0.42, 9.12], [10.0, 1.54, 6.74], [9.86, 8.88, 6.88], [4.8, 2.02, 0.2], [10.0, 1.83, 4.22], [6.16, 4.86, 9.92], [6.94, 8.19, 6.11], [4.1, 5.84, 9.12], [4.25, 8.23, 5.25], [7.61, 6.76, 0.11], [4.78, 7.51, 0.22], [9.28, 4.92, 9.93], [3.8, 0.31, 3.85], [3.21, 2.38, 7.2], [0.95, 6.27, 0.74], [4.49, 2.84, 4.42], [9.19, 7.23, 4.75], [1.95, 1.42, 5.46], [2.83, 7.54, 2.82], [4.52, 9.22, 2.14], [6.43, 8.01, 3.24], [4.22, 10.4, 7.21], [7.55, 3.0, 4.29], [7.41, 8.4, 8.59], [3.23, 6.33, 6.53], [0.05, 2.84, 9.02], [7.07, 5.63, 4.8], [7.39, 2.67, 9.51], [5.73, 1.18, 2.39], [9.96, 4.25, 4.14], [2.24, 8.75, 0.39], [10.03, 7.06, 8.8], [3.42, 5.66, 1.23], [4.86, 3.68, 2.06]], "Zr": [[10.27, 8.9, 4.72], [3.8, 1.9, 2.4]]}}, "density": {"method": "The volume that VASP's r²SCAN+rVV10 gave after the learned potential's quench.", "known_error": "It was 4% from the measured density (root mean square) in 45 oxide glasses and dense films.", "g_per_cm3": 9.45}, "thermal_conductivity": {"method": "Calculated by the harmonic theory of Allen and Feldman, in r²SCAN+rVV10 without spin, by our plane-wave PAW DFT code. That relaxed the cell's atoms again at its volume, to 0.003 eV/Å, and found its force constants by perturbation theory, at 500 eV and Γ. They were interpolated to 4×4×4 wavevectors, with the long-ranged forces of the Born charges. A mode's diffusivity sums its couplings to the others by the heat flux, and we gave that sum's delta function a Gaussian's standard deviation of 1.2 meV, which is four spacings of the lower half of the modes. The modes have Bose–Einstein statistics, and the structure is frozen at every temperature. Anharmonicity, the long free paths of sound waves, any electrons' heat and a film's interfaces are left out.", "known_error": "It usually reads low, and it failed its check on films. For about 55 bulk oxide glasses at room temperature, it gave a median 0.8 of the measured value, and 0.65 to 1.1 for eight in ten. About a quarter of those were measured as diffusivities, which we multiplied by our own heat capacities. For 19 oxide and nitride films the median was 0.8 too, but that range was 0.5 to 1.6, and it predicted the changes between one laboratory's films no better than assuming none. In–Zn and In–Ga–Zn oxides read 0.45 to 0.75, and no oxide of Hf or Zr could be checked. Other temperatures are nearly unchecked, and the cold values can be much lower still, as Si₃N₄'s was at 100 K.", "cautions": ["Some of these results are doubtful; see the notes after them."], "at_300_k_w_per_m_k": 0.907, "along_x_y_and_z_at_300_k_w_per_m_k": [0.929, 0.892, 0.9], "by_temperature_w_per_m_k": {"100 K": 0.436, "150 K": 0.606, "200 K": 0.739, "250 K": 0.836, "300 K": 0.907, "400 K": 0.996, "500 K": 1.05, "600 K": 1.08}, "notes_on_the_results": {"cautions": ["In this cell, some interpolated modes away from Γ are imaginary, and are left out."]}}, "dielectric_response": {"method": "Perturbation theory in r²SCAN+rVV10 by our DFT code, on a shifted 2×2×2 mesh, with the ions' part from the harmonic modes at Γ. One soft mode can dominate that part in a cell.", "known_error": "These weren't themselves checked against measurements. In 356 oxide cells both constants were a median 2% above those of a method in VASP, whose static constant erred by about 25% against measured oxides. That one was 1.6 to 1.8 times too high for five of nine films with much La or Zr, and only 0.4 to 0.6 of the four highest measured constants, those of Nb₂O₅, SrTa₂O₆, LaLuO₃ and a bismuth borate.", "electronic_dielectric_constant": 4.51, "static_dielectric_constant": 19.8, "mean_born_charges_e": {"Hf": 5.0, "O": -2.51, "Zr": 5.2}}, "notes_on_the_results": {"remarks": ["1 of the 6 melts showed Bragg peaks at first, and ended amorphous only when cooled again, faster."]}, "run_times": ["r²SCAN+rVV10 relaxation, perturbation theory with a field and Allen–Feldman sums in our DFT code (99 atoms): 883 s on 16 vCPUs (AMD EPYC)."]}